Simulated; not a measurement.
{"formula": "Sr4PbO5", "space_group": "I4", "property": "effective masses", "method": {"name": "r²SCAN without spin–orbit coupling or phonons, as the bare bands' conductivity masses, averaged over each edge's carriers at 300 K", "program": "The DFT code and BoltzTraP2 26.3.1", "known_error": "Without spin–orbit coupling, masses in compounds of Tl, Pb, Bi, Po or At can be far off, and in our tests on two lead chalcogenides were about four times the measured ones or more."}, "notes": ["A carrier's mass is the harmonic mean over directions.", "The distance to the next band is the least at one k-point, among the states within 0.1 eV of the edge.", "Spin–orbit coupling on its heavy atoms can change the masses markedly.", "Coordinates of k are in the reciprocal axes of the conventional cell.", "The remaining notes are on the crystal's structure and ground state.", "The gap in r²SCAN is typically 20 to 30% too narrow, by our tests.", "With spin–orbit coupling a gap in r²SCAN is usually too narrow, so it needn't be nearer the real one than the gap without."], "values": {"electron_mass_mₑ": 0.81, "electron_masses_by_direction_mₑ": {"in the ab plane": 0.84, "along c": 0.75}, "electron_density_of_states_mass_mₑ": 1.3, "effective_density_of_conduction_states_at_300_K_per_cm3": 3.8e+19, "conduction_bottom_at": "zone-boundary point k = (0.5, 0.5, 0)", "distance_to_the_next_conduction_band_eV": 0.57, "hole_mass_mₑ": 0.92, "hole_masses_by_direction_mₑ": {"in the ab plane": 15, "along c": 0.32}, "hole_density_of_states_mass_mₑ": 5.5, "effective_density_of_valence_states_at_300_K_per_cm3": 3.3e+20, "valence_top_at": "zone-boundary point k = (0.5, 0.5, 0.5)", "distance_to_the_next_valence_band_eV": 1.29}, "structure": {"cell": {"a": 8.149, "c": 5.219}, "sites": [["Sr", "8c", 0.1027, 0.3001, 0], ["Pb", "2a", 0, 0, 0.4961], ["O", "2a", 0, 0, 0.0732], ["O", "8c", 0.1037, 0.3085, 0.495]], "relaxed_in": "r²SCAN", "starting_structure": "a calculated one from the Alexandria database"}, "ground_state": {"method": "r²SCAN", "program": "dft", "energy_above_hull_meV_per_atom": 13, "magnetic_order": "none"}, "run_times": {"this_property": ["r²SCAN single point with band energies (10 atoms, 48 k-points, bands at 50 k-points): 18 s on 4 vCPUs (Intel Xeon).", "r²SCAN single point with band energies, 5 runs (10 atoms, 48 k-points): from 7 s (bands at 273 k-points) to 33 s (bands at 260 k-points) on 16 vCPUs (Intel Xeon), summing to 1.8 min.", "BoltzTraP2, band interpolation and Boltzmann transport (10 atoms, 2 bands, 805 irreducible k-points): 29 s on 4 vCPUs (AMD EPYC).", "Together these used 31 vCPU-minutes."]}}